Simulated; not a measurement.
{"formula": "Cu3AuS2", "space_group": "P1", "property": "orbital make-up of the electronic states", "method": {"name": "r²SCAN, with Löwdin's projections of the states", "program": "our DFT code", "known_error": "In our tests on 61 crystals, our DFT code and VASP agreed within 0.05 eV on a centre and 1 point on a share nine times in ten, but another choice of orbitals often changes a share by 10 to 60% of itself, and typically moves a centre by 0.1 eV, or by 0.3 for an early metal's d and 0.7 for a metal's p."}, "notes": ["Our DFT code projects the states on free atoms' orbitals, made orthogonal by Löwdin's method, and our own script averages over energy, so counts and shares are approximate.", "A shell's centre is the mean energy of the middle 80% of its filled states, over all its element's atoms, and its marks are the means around their 10% and 90% points. Its count includes its share of the bonds, so a formally empty shell has one too.", "Energies are from the valence-band top, and states are counted down to −12 eV, or −17 for S 3p. A shell may have gaps between its marks, so its centre is a mean and needn't be a level. Weight in a distant band can pull a mark far out, and the centre too.", "The shares of the highest filled and the lowest empty state are means over any states that are degenerate with them. Those within 0.3 eV can differ, since a flatter band nearby can outweigh that state.", "These states are calculated without spin–orbit coupling, which would split Au 5d.", "The remaining notes are on the crystal's structure and ground state.", "r²SCAN puts Cu's and Ag's filled d levels too high, so such a compound's gap is typically 0.6 to 1.1 eV too narrow, and can close."], "caution": "Some of these results are doubtful; see the notes after them.", "values": {"filled_shells": {"Cu 3d": {"electrons_per_atom": 9.7, "centre_eV": -2.46, "lower_mark_eV": -4.2, "upper_mark_eV": -1.3}, "Au 5d": {"electrons_per_atom": 9.6, "centre_eV": -4.39, "lower_mark_eV": -6.4, "upper_mark_eV": -2.7}, "S 3p": {"electrons_per_atom": 4.9, "centre_eV": -4.82, "lower_mark_eV": -7.1, "upper_mark_eV": -1.1}}, "shares_within_0.3_eV_of_the_valence_band_top_percent": {"Cu 3d": 46, "S 3p": 35, "Au 5d": 8, "the rest": 11}, "shares_within_0.3_eV_of_the_conduction_band_bottom_percent": {"Cu 3d": 9, "S 3p": 9, "Au 5d": 2, "the rest": 81}, "shares_of_the_highest_filled_state_percent": {"Cu 3d": 44, "S 3p": 37, "Au 5d": 10, "the rest": 10}, "shares_of_the_lowest_empty_state_percent": {"S 3p": 7, "Cu 3d": 7, "Au 5d": 1, "the rest": 84}}, "structure": {"cell": {"a": 4.015, "b": 4.547, "c": 5.902, "alpha": 86.36, "beta": 88.67, "gamma": 77.95}, "sites": [["Cu", "1a", 0, 0, 0], ["Cu", "1a", 0.2867, 0.4772, 0.5858], ["Cu", "1a", 0.5649, 0.4271, 0.1937], ["Au", "1a", 0.7389, 0.9255, 0.5813], ["S", "1a", 0.4462, 0.1893, 0.8871], ["S", "1a", 0.992, 0.6392, 0.2781]], "relaxed_in": "r²SCAN", "starting_structure": "a calculated one from the Alexandria database"}, "ground_state": {"method": "r²SCAN", "program": "our DFT code", "energy_above_hull_meV_per_atom": 48, "magnetic_order": "none"}, "notes_on_the_results": {"notes": ["The rest of the states lies in shells that aren't named, such as most elements' outer s, or in no orbital, as between the atoms. At the conduction-band bottom it is so large that the named shells are a poor description. Most metals' empty p shells aren't projected on, so their neighbours' counts and shares take in part of that weight."]}, "run_times": {"this_property": ["Our DFT code, r²SCAN single point with density of states (6 atoms, 280 k-points, 1,820-point k-mesh for the density of states): 39 s on 16 vCPUs (AMD EPYC)."]}}